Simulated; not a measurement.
{"formula": "Sc3ZrB8", "space_group": "P6/mmm", "property": "plasma frequency and Fermi velocity", "method": {"name": "r²SCAN", "program": "The DFT code and BoltzTraP2 26.3.1", "known_error": "In our tests on 28 metals, its plasma frequencies missed the measured ones by 13% in the median and were mostly too high, most of all in the magnets Fe and FeSn, at 1.7 and 2.6 times the measured."}, "notes": ["BoltzTraP2 interpolated the bands from 2170 irreducible k-points. The sums over the Fermi surface are at 300 K, without spin–orbit coupling. The plasma frequency is Drude's, unscreened. All electrons are taken to have one mean free path λ, which isn't calculated. Correlations that make electrons heavier are left out."], "values": {"plasma_frequency_eV": 4.59, "rms_fermi_velocity_1e5_m_per_s": 5.88, "resistivity_times_mean_free_path_1e-16_ohm_m2": 14.3, "lowest_plasma_frequency_eV": 3.83, "highest_plasma_frequency_eV": 4.92, "resistivity_times_mean_free_path_along_best_axis_1e-16_ohm_m2": 11.9, "resistivity_times_mean_free_path_along_worst_axis_1e-16_ohm_m2": 23.5}, "structure": {"cell": {"a": 3.145, "c": 14.168}, "sites": [["Sc", "1a", 0, 0, 0], ["Sc", "2e", 0, 0, 0.2491], ["Zr", "1b", 0, 0, 0.5], ["B", "4h", "1/3", "2/3", 0.1245], ["B", "4h", "1/3", "2/3", 0.3734]], "relaxed_in": "r²SCAN", "starting_structure": "a calculated one, made by putting other elements into a structure from the Materials Project or the Crystallography Open Database and relaxing it with the learned potential PET-OMat"}, "ground_state": {"method": "r²SCAN", "program": "dft", "energy_above_hull_meV_per_atom": 4, "magnetic_order": "none"}, "notes_on_the_results": {"notes": ["The plasma frequency is 4.92 eV in the ab plane and 3.83 along c, with a root mean square of 4.59. On their own k-mesh, these sums have 0.24 states per eV and atom at the Fermi level.", "The resistivity times λ is 11.9 × 10⁻¹⁶ Ω m² in the ab plane and 23.5 along c, with a harmonic mean of 14.3."]}, "run_times": {"this_property": ["r²SCAN single point with band energies (12 atoms, 441 k-points, bands at 81 k-points): 9 s on 4 vCPUs (AMD EPYC).", "r²SCAN single point with band energies, 8 runs (12 atoms, 441 k-points): from 8 s (bands at 144 k-points) to 23 s (bands at 2,170 k-points) on 16 vCPUs (AMD EPYC), summing to 92 s.", "BoltzTraP2, band interpolation and Boltzmann transport, 5 runs (12 atoms, 8 bands): from 8 s (144 irreducible k-points) to 62 s (2,170 irreducible k-points) on 4 vCPUs (AMD EPYC), summing to 1.8 min.", "Together these used 32 vCPU-minutes."]}}